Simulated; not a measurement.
{"formula": "LiNiN", "space_group": "Pmc2_1", "property": "band gap and magnetic moments under pressure", "method": {"name": "r²SCAN, from cells of slightly less and more volume with the shape and atoms relaxed, at 0 K", "program": "dft", "known_error": "In our tests of r²SCAN on nine mostly stiff crystals without moments, the gap's dE/d ln V was on average 1.0 eV from the measured one and its dE/dP 7 meV per GPa, though a soft crystal's error per GPa can be many times that, and those tests say nothing of a magnet's slopes."}, "notes": ["The remaining notes are on the crystal's structure and ground state.", "r²SCAN can choose the wrong magnetic order, or give one to a crystal that really has none."], "caution": "Some of these results are doubtful; see the notes after them.", "structure": {"cell": {"a": 3.413, "b": 3.547, "c": 6.317}, "sites": [["Li", "2a", 0, 0.2125, 0], ["Ni", "2b", 0.5, 0.2893, 0.3268], ["N", "2a", 0, 0.2855, 0.327]], "relaxed_in": "r²SCAN", "starting_structure": "a calculated one from the Materials Project"}, "values": {"gap_slope_with_pressure_meV_per_GPa": -76.3, "gap_slope_with_log_volume_eV": 2.67, "least_direct_gap_slope_with_log_volume_eV": null, "log_moment_slope_with_log_volume": 0.46, "hydrostatic_bulk_modulus_GPa": 35.0}, "ground_state": {"method": "r²SCAN", "program": "dft", "energy_above_hull_meV_per_atom": 188, "band_gap_eV": 0.37, "magnetic_order": "antiferromagnetic"}, "notes_on_the_results": {"notes": ["With 1% less and more volume (steps of 0.01 in ln V), and the shape and atoms relaxed, in the same magnetic order, the pressure changes by +0.33 and −0.37 GPa, which is a bulk modulus of 35.0 GPa. Each 1% of volume changes a by 0.03%, b by 0.73% and c by 0.25%.", "The r²SCAN gap changes by −26 meV when squeezed and by +27 meV when stretched, so dE/d ln V is 2.67 eV and dE/dP is −76.3 meV per GPa.", "The least direct gap changes by −32 meV when squeezed and by +26 meV when stretched. Those make no single slope. The squeezed side alone gives a dE/d ln V of 3.15 eV and the stretched side 2.61, and neither counts as a result.", "The integral of the spin density's size, which is 0.37 μB per atom, changes by −0.50% when squeezed and by +0.42% when stretched, so d ln m/d ln V is 0.46.", "The remaining notes are on the crystal's structure and ground state.", "The crystal's relaxation began in space group P-6m2 with 3 atoms in the primitive cell, and didn't keep that symmetry.", "Another structure of this formula, one built by analogy with a form of LiCoN, in space group Pnma, lies 96 meV per atom below the crystal.", "Without a U, the gap in r²SCAN of a compound with moments on an open d shell can be several times too narrow."]}, "run_times": {"this_property": ["r²SCAN relaxation in a fixed cell, 8 runs (12 atoms, 256 k-points, spin-polarised): from 9 s (1 step) to 20 s (4 steps) on 16 vCPUs (AMD EPYC), summing to 1.8 min.", "r²SCAN single point with band energies, 3 runs (12 atoms, 256 k-points, bands at 37 k-points, spin-polarised): 12 to 14 s each on 16 vCPUs (AMD EPYC), summing to 40 s.", "Together these used 40 vCPU-minutes."]}}